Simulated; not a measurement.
{"formula": "Ta4AuSiC2", "space_group": "P-6m2", "property": "Bader charges", "method": {"name": "r²SCAN, with Bader's analysis of the density", "program": "our DFT code", "known_error": "In our tests on over 100 crystals, our DFT code's and VASP's mean charges of an element differed by 0.01 e in the median, and by about 0.3 e at most, in perchlorates, where our DFT code's match a calculation with all the electrons."}, "notes": ["Sites are numbered by element in the order of the structure's list, and are given only where an element's atoms differ by 0.05 e or more.", "A Bader charge is not an oxidation state: in a salt it's usually smaller, and in an alloy it also counts how the atoms share the space.", "Our own script averages the atoms' charges, and gives any maximum of the density on a bond between two like atoms of a non-metal or metalloid to those atoms.", "Electrons between the atoms, as in an electride, count as an atom's unless the density has a maximum there.", "The values leave out spin–orbit coupling."], "values": {"mean_charges_e": {"Ta": 1.55, "Au": -1.17, "Si": -0.98, "C": -2.03}, "charges_of_unlike_sites_e": {"Ta1": 1.45, "Ta2": 1.65}, "mean_basin_volumes_Å3": {"Ta": 12.8, "Au": 22.7, "Si": 17.8, "C": 11.3}}, "structure": {"cell": {"a": 3.201, "c": 12.862}, "sites": [["Ta", "2g", 0, 0, 0.3545], ["Ta", "2h", "1/3", "2/3", 0.1717], ["Au", "1a", 0, 0, 0], ["Si", "1d", "1/3", "2/3", 0.5], ["C", "2i", "2/3", "1/3", 0.2602]], "relaxed_in": "r²SCAN", "starting_structure": "a calculated one from the Open Quantum Materials Database"}, "ground_state": {"method": "r²SCAN", "program": "our DFT code", "energy_above_hull_meV_per_atom": 91, "magnetic_order": "none"}, "run_times": {"this_property": ["Our DFT code, r²SCAN single point with Bader charges (8 atoms, 900 k-points): 47 s on 4 vCPUs (Intel Xeon)."]}}